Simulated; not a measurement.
{"formula": "Eu2H3I", "space_group": "P-3m1", "property": "band gap", "method": {"name": "HSE06, without phonons or spin–orbit coupling", "program": "our DFT code", "known_error": "In our tests on three rock-salt chalcogenides of divalent europium, HSE06's gap was 1 to 1.5 eV narrower than the measured one, and we have no test on its other compounds."}, "notes": ["The least direct gap is taken within one spin.", "With divalent europium this gap depends on the code: VASP's is usually about 0.3 eV narrower than our DFT code's.", "HSE06's band edges were sought on its k-mesh, at points where the ground state's bands lie at or near their edges, and where its own levels pointed to a narrower gap. So a place that symmetry doesn't fix is usually taken from those bands, and is only rough.", "HSE06 with spin–orbit coupling isn't set up here for magnets.", "Spin–orbit coupling, which is left out, may change this gap.", "Coordinates of k are in the reciprocal axes of the conventional cell.", "The remaining notes are on the crystal's structure and ground state.", "r²SCAN can make the volume of a compound of divalent Eu 5% too small.", "r²SCAN puts europium's filled 4f states too high, so the real gap may be much wider than r²SCAN's.", "r²SCAN can choose the wrong magnetic order, or give one to a crystal that really has none."], "caution": "The crystal's structure or ground state is in some doubt; see the notes after the results.", "values": {"band_gap_eV": 1.36, "gap_type": "indirect", "valence_top_at": "A", "conduction_bottom_at": "near k = (0.17, 0.17, 0.5)", "least_direct_gap_eV": 1.76, "least_direct_gap_at": "A", "band_gap_with_spin_orbit_eV": null}, "structure": {"cell": {"a": 4.133, "c": 7.502}, "sites": [["Eu", "2d", "1/3", "2/3", 0.1777], ["H", "1a", 0, 0, 0], ["H", "2d", "1/3", "2/3", 0.8593], ["I", "1b", 0, 0, 0.5]], "relaxed_in": "r²SCAN", "starting_structure": "a calculated one, made by putting other elements into a structure from the Materials Project or the Crystallography Open Database and relaxing it with the learned potential PET-OMat"}, "ground_state": {"method": "r²SCAN", "program": "our DFT code", "energy_above_hull_meV_per_atom": 1, "band_gap_eV": 0.3, "band_gap_with_spin_orbit_eV": 0.21, "magnetic_order": "ferromagnetic", "kind_of_order_is_decided_in_this_method": false}, "notes_on_the_results": {"notes": ["Both edges belong to the majority spin.", "The remaining notes are on the crystal's structure and ground state.", "The magnetic order is undecided, since the lowest states are too close to rank with confidence.", "The gap depends on the order: in r²SCAN and on the same k-points, another state, with opposed spins and no net moment, has a gap that is 0.24 eV wider."]}, "run_times": {"this_property": ["Our DFT code, HSE06 single point with band energies (6 atoms, 75 k-points, bands at 5 k-points, spin-polarised): 11 s on 16 vCPUs (AMD EPYC)."]}}